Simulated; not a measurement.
{"formula": "GdCuS2", "space_group": "P2_1/c", "property": "refractive index and optical absorption", "method": {"name": "r²SCAN by independent particles, moved to HSE06's gap, without excitons, local fields, phonons or spin–orbit coupling", "program": "dft", "known_error": "We have no test on magnets, and in our tests on 54 other crystals with direct gaps over 1.2 eV, it missed the refractive index measured below the gap by 3% on average."}, "notes": ["In a magnet one shift for all transitions is crude, and those within an ion's own shell, which colour many such crystals, are missing. r²SCAN misplaces the f levels of Gd, so the transitions from or to them are unreliable.", "The onsets share the error of HSE06's gap. In our tests on 80 compounds of Cu or Ag, HSE06 missed the measured gap by 0.35 eV on average, and was usually too narrow.", "The remaining notes are on the crystal's structure and ground state.", "The gap in r²SCAN is typically 20 to 30% too narrow, by our tests.", "r²SCAN can choose the wrong magnetic order, or give one to a crystal that really has none."], "caution": "The crystal's structure or ground state is in some doubt; see the notes after the results.", "values": {"refractive_index_at_long_wavelengths": 2.82, "electronic_permittivity": 7.96, "refractive_index_at_589_nm": 3.17, "refractive_index_at_589_nm_by_polarisation": {"along a": 3.05, "along b": 3.21, "perpendicular to the ab plane": 3.24}, "birefringence_at_long_wavelengths": 0.09, "birefringence_at_589_nm": 0.185, "abbe_number": null, "onset_of_direct_absorption_at_1_per_μm_eV": 2.25, "onset_above_band_gap_eV": 0.05, "onset_of_direct_absorption_at_10_per_μm_eV": 2.75, "direct_absorption_at_589_nm_per_μm": 0, "efficiency_of_an_ideal_solar_cell_0.5_μm_thick_by_direct_absorption_percent": 17.1}, "structure": {"cell": {"a": 6.417, "b": 7.047, "c": 6.761, "beta": 97.59}, "sites": [["Gd", "4e", 0.1924, 0.0505, 0.3019], ["Cu", "4e", 0.4188, 0.6579, 0.4464], ["S", "4e", 0.0789, 0.7268, 0.4975], ["S", "4e", 0.412, 0.1153, 0.7209]], "relaxed_in": "r²SCAN", "starting_structure": "a measured one from the Crystallography Open Database"}, "ground_state": {"method": "r²SCAN", "program": "dft", "energy_above_hull_meV_per_atom": 0, "magnetic_order": "antiferromagnetic", "kind_of_order_is_decided_in_this_method": false}, "notes_on_the_results": {"notes": ["Every transition is moved up by 0.69 eV, which makes the least direct gap 2.19 eV, as in HSE06. That is also its band gap.", "The transition across r²SCAN's least direct gap, at Γ, is allowed: its Kane energy 2|p|²/m is 1.12 eV, as a mean over polarisations.", "Some polarisation reaches 1 per μm at 2.20 eV, and at 2.58 eV all of them do, a spread of 0.38 eV. The first polarisation lies at 32° from c and the last at 20° from a, 85° apart.", "Up to 9 eV, the mean ε₂, smoothed, has a peak of 8.3 at 7.5 eV.", "The mean index rises by 0.4145 from 656 to 486 nm, for an Abbe number of 5.2, which doesn't count, since the crystal absorbs at or near those wavelengths.", "Sunlight (AM1.5G) offers 10.7 mA/cm² above the band gap of 2.19 eV, of which a film 500 nm thick on a mirror, with no reflection at its front, absorbs 9.8. With only the radiative loss of a perfect absorber with that gap, a film's efficiency would be 17.1%.", "The remaining notes are on the crystal's structure and ground state.", "Learned potentials relaxed some other structures of this formula and put them higher, and DFT didn't calculate them, so one may still be lower.", "The magnetic order is undecided, since the lowest states are too close to rank with confidence.", "The gap depends on the order: in r²SCAN and on the same k-points, another state, with a net moment of 3.5 μB per formula unit, has a gap that is 0.09 eV narrower."]}, "run_times": {"this_property": ["HSE06 single point with band energies (16 atoms, 24 k-points, bands at 4 k-points, spin-polarised): 67 s on 16 vCPUs (AMD EPYC).", "r²SCAN single point with independent-particle optics, 2 runs (16 atoms, 126 k-points, spin-polarised): 81 s (1 k-point for the optics, 71 empty bands) and 26 min (108 empty bands) on 16 vCPUs (AMD EPYC).", "Together these used 7.7 vCPU-hours."]}}